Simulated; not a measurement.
{"material": "CoGa₃ on 6H-SiC(000-1)", "family": "contacts to silicon carbide", "design": {"semiconductor": "6H-SiC", "face": "(000-1)", "contact": "CoGa3"}, "name": "CoGa₃ on 6H-SiC(000-1)", "semiconductor": "6H-SiC", "semiconductor_face": "(000-1)", "contact": "CoGa3", "contact_structure": "relaxed from COD 1536084", "contact_space_group": "P4_2/mnm", "spin": "none, so any magnetic order is left out", "terminating_element": null, "segregated_element": null, "method": "Periodic cells of alternating semiconductor and contact, each with two interfaces and its own orientation of the contact, which takes the strain. The learned potential PET-MAD chose each cell's endings and arrangement. Our DFT code then relaxed all but the semiconductor's middle in r²SCAN (PAW, 480 eV). A barrier joins r²SCAN's Fermi level to the bulk's HSE06 band edges through the electrostatic potential in that middle, with spin–orbit coupling in the valence edge. It is the named face's, and the interface energy is the mean of that face's and the opposite one's. The interface energy is against the bulk semiconductor and the strained contact, whose strain energy is the learned potential's, at the chemical potentials given, which are in the middle of any range that is left free, and against the pure element for any added atoms. That with no reservoir has each cell at the potentials that favour it least, of those that the two crystals allow. A relaxation has settled once its forces are under 0.12 eV/Å and the next step promises under 0.03 eV, or once they are under 0.35 eV/Å and two steps have gained under 0.03 eV.", "check_against_measurements": {"summary": "This method failed its comparison with measurements on such contacts. Against 8 published barriers of cleanly laid or reacted contacts on bare 6H-SiC, it was 0.39 eV off (root mean square), and 0.18 eV too high on average. Seven more, on oxygen-covered 3C-SiC, were 0.71 eV too low. Over all 15, the difference between two contacts was 0.51 eV off, which is worse than the 0.41 eV of predicting none, and had the right sign in only 12 of 23 pairs that differ by 0.2 eV or more. Most compounds, and interface energies, are unchecked. The calculated gaps are 0.11 to 0.14 eV under the measured ones in Hara's thesis (Kyoto University). So these values are this method's, and aren't known to be a real contact's.", "properties": {}}, "notes": ["with one cell, the barrier is that of the arrangement found, and another search could give a different one", "on this polar face the barrier is rough, as the potential's slope in the semiconductor's middle is followed in a straight line to the face", "every interface is clean and at 0 K; the search lets the outer 3 to 4 Å of each crystal mix, which for a reactive metal can take up most or all of the contact, as that may be only 11 Å thick", "the search is short and can miss the lowest arrangement, and the barriers have no image lowering or band bending", "the k-mesh is shifted to leave out the zone's centre, so states at a band's very edge aren't sampled; a negative barrier means that the Fermi level lies in the band, and its size is rough", "VASP supplied the band edges' small steps from the k-mesh to the true extrema, and the spin–orbit shift", "the search could add or remove outer atoms, so the element that meets the contact needn't be the one that usually ends this face"], "electron_barrier_eV": 2.33, "hole_barrier_eV": 0.58, "hse06_band_gap_eV": 2.91, "interface_energy_J_per_m2": 1.65, "interface_energy_with_no_reservoir_J_per_m2": 1.7, "values_are": "means over the cells", "cells_without_a_result": 0, "barrier_standard_error_eV": 0.27, "barrier_standard_error_is": "from the 0.27 eV by which such a contact's cells usually scatter", "chemical_potentials_against_the_elements_eV": {"Si": -0.36, "C": -0.36, "Co": -0.39, "Ga": -0.13}, "cells": [{"contact_face": "(111)", "contact_strains_percent": [5.6, 3.1], "area_angstrom2": 73.8, "formula": "C81Co16Ga44Si81", "electron_barrier_eV": 2.33, "hole_barrier_eV": 0.58, "interface_energy_J_per_m2": 1.65, "rough_electron_barrier_at_the_opposite_face_eV": 0.63, "k_mesh": [4, 4, 1], "largest_force_eV_per_angstrom": 0.087, "relaxation_settled": true, "thickest_mixed_layer_angstrom": 0.0, "contact_atoms": 60, "contact_atoms_over_3.6_angstrom_from_the_semiconductors": 39, "structure_from_the_learned_potential": {"lattice_angstrom": [[9.23, 0.0, 0.0], [4.615, 7.993, 0.0], [-3.034, -3.909, 35.912]], "species": ["Ga", "Co", "Ga", "Ga", "Ga", "Ga", "Ga", "Ga", "Ga", "Co", "Ga", "Ga", "Co", "Co", "Co", "Si", "Si", "Si", "Si", "Si", "Si", "Si", "Si", "Si", "C", "C", "C", "C", "C", "C", "C", "C", "C", "Si", "Si", "Si", "Si", "Si", "Si", "Si", "Si", "Si", "C", "C", "C", "C", "C", "C", "C", "C", "C", "Si", "Si", "Si", "Si", "Si", "Si", "Si", "Si", "Si", "C", "C", "C", "C", "C", "C", "C", "C", "C", "Si", "Si", "Si", "Si", "Si", "Si", "Si", "Si", "Si", "C", "C", "C", "C", "C", "C", "C", "C", "C", "Si", "Si", "Si", "Si", "Si", "Si", "Si", "Si", "Si", "C", "C", "C", "C", "C", "C", "C", "C", "C", "Si", "Si", "Si", "Si", "Si", "Si", "Si", "Si", "Si", "C", "C", "C", "C", "C", "C", "C", "C", "C", "Si", "Si", "Si", "Si", "Si", "Si", "Si", "Si", "Si", "C", "C", "C", "C", "C", "C", "C", "C", "C", "Si", "Si", "Si", "Si", "Si", "Si", "Si", "Si", "Si", "C", "C", "C", "C", "C", "C", "C", "C", "C", "Si", "Si", "Si", "Si", "Si", "Si", "Si", "Si", "Si", "C", "C", "C", "C", "C", "C", "C", "C", "C", "Ga", "Ga", "Ga", "Ga", "Ga", "Ga", "Ga", "Ga", "Co", "Co", "Co", "Ga", "Co", "Ga", "Ga", "Ga", "Ga", "Ga", "Ga", "Ga", "Ga", "Ga", "Co", "Ga", "Ga", "Co", "Co", "Ga", "Ga", "Co", "Ga", "Ga", "Ga", "Ga", "Ga", "Ga", "Ga", "Ga", "Co", "Ga", "Ga", "Co", "Co", "Ga", "Ga"], "cartesian_positions_angstrom": [[4.079, 2.403, -14.895], [2.982, 0.023, -14.776], [1.463, 2.246, -14.258], [12.296, 7.171, -13.614], [9.833, 5.009, -13.504], [5.718, 4.925, -13.293], [7.97, 3.166, -12.938], [5.688, 1.926, -12.953], [8.982, 7.588, -12.844], [3.202, 1.758, -12.789], [1.404, 0.012, -12.772], [3.091, 4.161, -12.556], [10.903, 6.188, -11.843], [7.67, 0.837, -11.836], [4.5, 6.23, -11.83], [7.696, 4.407, -10.534], [3.085, 1.774, -10.519], [9.225, 1.759, -10.401], [6.141, 7.117, -10.357], [9.234, 7.121, -10.365], [6.139, 1.761, -10.352], [10.77, 4.456, -10.329], [4.614, 4.466, -10.324], [12.302, 7.13, -10.242], [7.688, 6.191, -9.845], [9.23, 3.548, -9.824], [6.158, 3.557, -9.816], [1.542, 0.902, -9.773], [3.079, 3.552, -9.763], [4.605, 0.892, -9.753], [10.757, 6.227, -9.706], [7.69, 0.909, -9.7], [4.617, 6.232, -9.694], [7.691, 6.206, -7.904], [9.228, 3.551, -7.894], [6.158, 3.556, -7.888], [1.539, 0.894, -7.882], [4.613, 0.89, -7.871], [3.078, 3.551, -7.865], [7.693, 0.899, -7.834], [10.766, 6.22, -7.83], [4.617, 6.222, -7.823], [9.224, 5.325, -7.266], [7.689, 7.984, -7.271], [6.159, 5.327, -7.26], [10.766, 2.668, -7.261], [7.692, 2.676, -7.257], [4.621, 2.668, -7.26], [6.152, 0.005, -7.238], [3.077, 5.328, -7.238], [0.004, 0.009, -7.238], [0.005, 0.005, -5.342], [1.538, 2.666, -5.355], [3.077, 5.326, -5.34], [3.076, -0.003, -5.361], [4.618, 2.666, -5.354], [6.16, 5.328, -5.35], [6.152, 0.004, -5.342], [7.693, 2.671, -5.35], [9.226, 5.327, -5.354], [7.693, 0.892, -4.722], [9.231, 3.554, -4.724], [10.766, 6.216, -4.723], [1.542, 0.89, -4.724], [3.078, 3.55, -4.724], [4.618, 6.217, -4.723], [4.612, 0.889, -4.726], [6.154, 3.554, -4.724], [7.693, 6.217, -4.725], [7.692, 0.888, -2.831], [9.23, 3.553, -2.831], [10.768, 6.217, -2.831], [1.538, 0.888, -2.831], [3.077, 3.553, -2.831], [4.615, 6.217, -2.831], [4.615, 0.888, -2.831], [6.153, 3.553, -2.831], [7.692, 6.217, -2.831], [6.153, 1.776, -2.204], [7.692, 4.441, -2.204], [9.23, 7.105, -2.204], [9.23, 1.776, -2.204], [10.768, 4.441, -2.204], [12.307, 7.105, -2.204], [3.077, 1.776, -2.204], [4.615, 4.441, -2.204], [6.153, 7.105, -2.204], [6.153, 1.776, -0.317], [7.692, 4.441, -0.317], [9.23, 7.105, -0.317], [9.23, 1.776, -0.317], [10.768, 4.441, -0.317], [12.307, 7.105, -0.317], [3.077, 1.776, -0.317], [4.615, 4.441, -0.317], [6.153, 7.105, -0.317], [0.0, 0.0, 0.307], [1.538, 2.664, 0.307], [3.077, 5.329, 0.307], [3.077, 0.0, 0.307], [4.615, 2.664, 0.307], [6.153, 5.329, 0.307], [6.153, 0.0, 0.307], [7.692, 2.664, 0.307], [9.23, 5.329, 0.307], [0.0, 0.0, 2.2], [1.538, 2.664, 2.2], [3.077, 5.329, 2.2], [3.077, 0.0, 2.2], [4.615, 2.664, 2.2], [6.153, 5.329, 2.2], [6.153, 0.0, 2.2], [7.692, 2.664, 2.2], [9.23, 5.329, 2.2], [6.153, 1.776, 2.831], [7.692, 4.441, 2.831], [9.23, 7.105, 2.831], [9.23, 1.776, 2.831], [10.768, 4.441, 2.831], [12.307, 7.105, 2.831], [3.077, 1.776, 2.831], [4.615, 4.441, 2.831], [6.153, 7.105, 2.831], [6.153, 1.776, 4.725], [7.69, 4.438, 4.726], [9.23, 7.101, 4.728], [9.23, 1.774, 4.725], [10.769, 4.438, 4.726], [12.308, 7.102, 4.725], [3.078, 1.776, 4.725], [4.615, 4.44, 4.722], [6.152, 7.101, 4.724], [7.691, 0.884, 5.344], [9.23, 3.552, 5.349], [10.77, 6.212, 5.349], [1.539, 0.884, 5.343], [3.081, 3.553, 5.347], [4.615, 6.213, 5.348], [4.615, 0.887, 5.348], [6.149, 3.552, 5.348], [7.69, 6.212, 5.348], [1.539, 0.88, 7.24], [7.691, 0.88, 7.241], [4.615, 0.887, 7.246], [7.689, 6.207, 7.249], [3.087, 3.556, 7.248], [6.143, 3.555, 7.249], [10.77, 6.208, 7.25], [9.229, 3.556, 7.251], [4.615, 6.211, 7.25], [1.55, 2.661, 7.836], [7.68, 2.66, 7.838], [7.695, 7.984, 7.852], [10.765, 7.985, 7.854], [4.616, 7.985, 7.856], [9.23, 5.335, 7.874], [6.149, 5.329, 7.878], [3.08, 5.329, 7.877], [4.615, 2.658, 7.883], [1.571, 2.668, 9.73], [7.661, 2.665, 9.733], [7.688, 7.969, 9.751], [10.772, 7.968, 9.754], [4.616, 7.955, 9.774], [9.23, 5.348, 9.805], [4.615, 2.676, 9.814], [6.131, 5.339, 9.812], [3.098, 5.34, 9.811], [9.23, 3.541, 10.244], [1.545, 0.888, 10.302], [7.686, 0.885, 10.303], [4.614, 0.875, 10.355], [6.154, 3.554, 10.386], [3.078, 3.555, 10.385], [7.688, 6.212, 10.401], [10.77, 6.212, 10.403], [4.615, 6.22, 10.482], [9.237, 3.228, 12.115], [1.551, 0.798, 12.279], [4.601, 0.524, 12.284], [7.728, 0.762, 12.277], [6.064, 3.846, 12.432], [3.181, 3.856, 12.435], [7.281, 6.365, 12.444], [11.16, 6.359, 12.451], [4.604, 6.198, 12.617], [7.846, 2.595, 13.828], [10.643, 2.62, 13.83], [9.242, 4.802, 14.124], [9.243, 7.156, 14.153], [0.02, 0.227, 14.223], [6.032, 1.275, 14.5], [3.222, 1.31, 14.524], [4.615, 5.714, 14.957], [6.864, 4.006, 15.3], [11.598, 4.027, 15.333], [9.249, 2.302, 15.74], [10.708, 6.704, 16.033], [7.742, 6.696, 15.985], [4.625, 0.785, 16.441], [4.62, 3.192, 16.812], [2.353, 1.241, 17.268], [6.05, 5.289, 16.997], [3.194, 5.308, 17.044], [6.899, 1.262, 17.22], [4.634, 7.384, 17.093], [9.245, 1.656, 17.929], [7.852, 3.832, 17.972], [10.6, 3.843, 17.979], [4.613, 0.114, 18.71], [11.553, 6.514, 18.866], [7.01, 6.492, 18.767], [4.643, 4.845, 18.944], [1.33, 1.091, 19.911], [7.881, 1.113, 19.847], [9.225, 3.342, 19.955], [9.225, 5.661, 20.551], [6.854, 3.644, 20.496], [10.619, 7.706, 20.692], [7.826, 7.647, 20.74], [2.326, 3.643, 20.513], [4.564, 1.772, 20.799]]}, "structure_relaxed_in_r2scan": {"lattice_angstrom": [[9.23, 0.0, 0.0], [4.615, 7.993, 0.0], [-3.101, -3.894, 35.856]], "species": ["Ga", "Co", "Ga", "Ga", "Ga", "Ga", "Ga", "Ga", "Ga", "Co", "Ga", "Ga", "Co", "Co", "Co", "Si", "Si", "Si", "Si", "Si", "Si", "Si", "Si", "Si", "C", "C", "C", "C", "C", "C", "C", "C", "C", "Si", "Si", "Si", "Si", "Si", "Si", "Si", "Si", "Si", "C", "C", "C", "C", "C", "C", "C", "C", "C", "Si", "Si", "Si", "Si", "Si", "Si", "Si", "Si", "Si", "C", "C", "C", "C", "C", "C", "C", "C", "C", "Si", "Si", "Si", "Si", "Si", "Si", "Si", "Si", "Si", "C", "C", "C", "C", "C", "C", "C", "C", "C", "Si", "Si", "Si", "Si", "Si", "Si", "Si", "Si", "Si", "C", "C", "C", "C", "C", "C", "C", "C", "C", "Si", "Si", "Si", "Si", "Si", "Si", "Si", "Si", "Si", "C", "C", "C", "C", "C", "C", "C", "C", "C", "Si", "Si", "Si", "Si", "Si", "Si", "Si", "Si", "Si", "C", "C", "C", "C", "C", "C", "C", "C", "C", "Si", "Si", "Si", "Si", "Si", "Si", "Si", "Si", "Si", "C", "C", "C", "C", "C", "C", "C", "C", "C", "Si", "Si", "Si", "Si", "Si", "Si", "Si", "Si", "Si", "C", "C", "C", "C", "C", "C", "C", "C", "C", "Ga", "Ga", "Ga", "Ga", "Ga", "Ga", "Ga", "Ga", "Co", "Co", "Co", "Ga", "Co", "Ga", "Ga", "Ga", "Ga", "Ga", "Ga", "Ga", "Ga", "Ga", "Co", "Ga", "Ga", "Co", "Co", "Ga", "Ga", "Co", "Ga", "Ga", "Ga", "Ga", "Ga", "Ga", "Ga", "Ga", "Co", "Ga", "Ga", "Co", "Co", "Ga", "Ga"], "cartesian_positions_angstrom": [[3.966, 2.575, -14.899], [3.075, -0.003, -14.764], [1.361, 2.259, -13.984], [12.337, 7.18, -13.543], [9.814, 5.031, -13.474], [5.768, 4.939, -13.288], [7.964, 3.142, -12.902], [5.66, 1.944, -13.009], [9.048, 7.602, -12.806], [3.252, 1.771, -12.762], [1.616, -0.127, -12.773], [3.109, 4.212, -12.541], [10.848, 6.18, -11.811], [7.609, 0.913, -11.824], [4.574, 6.21, -11.819], [7.698, 4.391, -10.529], [3.082, 1.777, -10.523], [9.217, 1.756, -10.403], [6.162, 7.121, -10.372], [9.223, 7.115, -10.365], [6.118, 1.752, -10.344], [10.76, 4.451, -10.332], [4.62, 4.46, -10.337], [12.303, 7.125, -10.288], [7.689, 6.178, -9.834], [9.23, 3.537, -9.806], [6.151, 3.544, -9.809], [1.538, 0.902, -9.776], [3.076, 3.549, -9.762], [4.593, 0.884, -9.742], [10.755, 6.223, -9.718], [7.68, 0.903, -9.716], [4.624, 6.234, -9.722], [7.689, 6.2, -7.904], [9.23, 3.546, -7.889], [6.151, 3.55, -7.887], [1.536, 0.894, -7.886], [4.606, 0.886, -7.867], [3.075, 3.551, -7.867], [7.687, 0.892, -7.842], [10.767, 6.221, -7.84], [4.614, 6.225, -7.843], [9.226, 5.323, -7.264], [7.683, 7.979, -7.268], [6.152, 5.324, -7.264], [10.765, 2.666, -7.255], [7.689, 2.67, -7.258], [4.615, 2.665, -7.254], [6.149, 0.002, -7.238], [3.076, 5.33, -7.246], [-0.001, 0.006, -7.245], [0.0, 0.003, -5.346], [1.537, 2.664, -5.353], [3.076, 5.328, -5.346], [3.072, -0.006, -5.36], [4.614, 2.664, -5.352], [6.155, 5.326, -5.355], [6.15, 0.001, -5.343], [7.69, 2.668, -5.351], [9.225, 5.326, -5.355], [7.69, 0.89, -4.726], [9.229, 3.552, -4.728], [10.765, 6.216, -4.727], [1.539, 0.888, -4.728], [3.075, 3.552, -4.727], [4.616, 6.217, -4.728], [4.61, 0.887, -4.729], [6.152, 3.553, -4.728], [7.69, 6.215, -4.729], [7.692, 0.888, -2.831], [9.23, 3.553, -2.831], [10.768, 6.217, -2.831], [1.538, 0.888, -2.831], [3.077, 3.553, -2.831], [4.615, 6.217, -2.831], [4.615, 0.888, -2.831], [6.153, 3.553, -2.831], [7.692, 6.217, -2.831], [6.153, 1.776, -2.204], [7.692, 4.441, -2.204], [9.23, 7.105, -2.204], [9.23, 1.776, -2.204], [10.768, 4.441, -2.204], [12.307, 7.105, -2.204], [3.077, 1.776, -2.204], [4.615, 4.441, -2.204], [6.153, 7.105, -2.204], [6.153, 1.776, -0.317], [7.692, 4.441, -0.317], [9.23, 7.105, -0.317], [9.23, 1.776, -0.317], [10.768, 4.441, -0.317], [12.307, 7.105, -0.317], [3.077, 1.776, -0.317], [4.615, 4.441, -0.317], [6.153, 7.105, -0.317], [0.0, 0.0, 0.307], [1.538, 2.664, 0.307], [3.077, 5.329, 0.307], [3.077, 0.0, 0.307], [4.615, 2.664, 0.307], [6.153, 5.329, 0.307], [6.153, 0.0, 0.307], [7.692, 2.664, 0.307], [9.23, 5.329, 0.307], [0.0, 0.0, 2.2], [1.538, 2.664, 2.2], [3.077, 5.329, 2.2], [3.077, 0.0, 2.2], [4.615, 2.664, 2.2], [6.153, 5.329, 2.2], [6.153, 0.0, 2.2], [7.692, 2.664, 2.2], [9.23, 5.329, 2.2], [6.153, 1.776, 2.831], [7.692, 4.441, 2.831], [9.23, 7.105, 2.831], [9.23, 1.776, 2.831], [10.768, 4.441, 2.831], [12.307, 7.105, 2.831], [3.077, 1.776, 2.831], [4.615, 4.441, 2.831], [6.153, 7.105, 2.831], [6.152, 1.774, 4.726], [7.691, 4.437, 4.727], [9.229, 7.1, 4.729], [9.229, 1.774, 4.726], [10.768, 4.437, 4.728], [12.306, 7.1, 4.727], [3.077, 1.774, 4.726], [4.615, 4.439, 4.725], [6.153, 7.101, 4.726], [7.691, 0.883, 5.342], [9.23, 3.55, 5.349], [10.768, 6.21, 5.348], [1.538, 0.884, 5.341], [3.08, 3.551, 5.347], [4.615, 6.212, 5.346], [4.614, 0.885, 5.346], [6.149, 3.551, 5.346], [7.69, 6.21, 5.348], [1.538, 0.881, 7.235], [7.691, 0.879, 7.236], [4.614, 0.882, 7.242], [7.689, 6.203, 7.248], [3.084, 3.551, 7.246], [6.145, 3.551, 7.246], [10.768, 6.203, 7.248], [9.229, 3.552, 7.249], [4.614, 6.208, 7.247], [1.549, 2.658, 7.84], [7.679, 2.656, 7.839], [7.69, 7.981, 7.847], [10.766, 7.981, 7.848], [4.615, 7.985, 7.852], [9.228, 5.329, 7.877], [6.147, 5.324, 7.877], [3.08, 5.325, 7.875], [4.615, 2.653, 7.876], [1.57, 2.664, 9.733], [7.663, 2.661, 9.731], [7.682, 7.96, 9.739], [10.775, 7.959, 9.74], [4.617, 7.952, 9.762], [9.228, 5.34, 9.802], [4.615, 2.671, 9.797], [6.128, 5.333, 9.807], [3.102, 5.335, 9.804], [9.23, 3.534, 10.253], [1.545, 0.884, 10.315], [7.685, 0.88, 10.309], [4.614, 0.865, 10.34], [6.153, 3.547, 10.391], [3.082, 3.552, 10.39], [7.682, 6.207, 10.402], [10.774, 6.204, 10.402], [4.614, 6.224, 10.461], [9.233, 3.215, 12.11], [1.499, 0.76, 12.286], [4.602, 0.468, 12.235], [7.793, 0.719, 12.267], [6.047, 3.772, 12.424], [3.228, 3.81, 12.422], [7.237, 6.299, 12.428], [11.209, 6.302, 12.424], [4.593, 6.34, 12.594], [7.868, 2.57, 13.843], [10.64, 2.638, 13.835], [9.257, 4.814, 14.1], [9.243, 7.184, 14.12], [0.011, 0.269, 14.288], [6.054, 1.246, 14.466], [3.22, 1.328, 14.492], [4.624, 5.745, 14.92], [6.851, 4.035, 15.236], [11.624, 4.074, 15.29], [9.26, 2.42, 15.744], [10.698, 6.73, 16.02], [7.746, 6.728, 15.956], [4.616, 0.825, 16.439], [4.632, 3.225, 16.82], [2.332, 1.296, 17.265], [6.052, 5.311, 16.97], [3.183, 5.333, 17.05], [6.916, 1.348, 17.2], [4.602, 7.464, 16.977], [9.244, 1.724, 17.927], [7.866, 3.91, 17.937], [10.573, 3.927, 17.948], [4.601, 0.125, 18.682], [11.615, 6.584, 18.861], [6.959, 6.552, 18.748], [4.659, 4.942, 18.934], [1.327, 1.118, 19.91], [7.95, 1.071, 19.881], [9.217, 3.367, 19.966], [9.22, 5.67, 20.526], [6.862, 3.639, 20.454], [10.606, 7.713, 20.675], [7.832, 7.66, 20.732], [2.332, 3.648, 20.471], [4.564, 1.783, 20.722]]}}], "notes_on_the_results": {"notes": ["the search could add or remove atoms at the chemical potentials given, as if from a reservoir, and the interface energy includes what that gained; had the two crystals been their only source, with pure elements left over, the same cells would give 1.70 J/m², or less if those elements reacted in turn"]}, "run_times": ["structure search with the learned potential PET-MAD (222 atoms): 2,910 s on 16 vCPUs (AMD EPYC).", "r²SCAN relaxation in our DFT code (222 atoms): 300 s on 16 vCPUs (AMD EPYC).", "r²SCAN single point in our DFT code (222 atoms): 2,629 s on 16 vCPUs (AMD EPYC)."]}